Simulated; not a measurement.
{"formula": "Ag2InGaTe4", "space_group": "I-4", "property": "surface energy and band edges", "of": {"face": "(1 1 0)", "terminations": ["Te, with AgIn at 0.09 Å beneath it as cut", "AgGaTe2, with Te at 2.17 Å beneath it as cut"]}, "method": {"name": "r²SCAN+rVV10 on a slab, with HSE06 for the band edges that are marked so", "program": "dft", "known_error": "In our tests on ten faces, ionisation energies were on average 0.4 eV off in HSE06 and 0.8 in r²SCAN, and up to 1.1 and 1.7 too low (MgO), and seven faces' affinities 0.3 and 0.4 eV off on average, and up to 0.9 and 1.2; the surface energy is untested."}, "notes": ["Those differ slightly, which adds to the error of any difference between the runs, and can by itself fail a check.", "The cut breaks 3.6 Ag–Te (2.76 to 2.78 Å), 1.8 Ga–Te (2.63 Å) and 1.8 In–Te (2.80 Å) bonds per nm², for the two new faces together.", "The slab's two sides differ, so its energy and stress are their means, and any pair of numbers is in the order of the terminations.", "The slab is bare and stoichiometric. A learned potential (PET-OMat) chose its cut and starting positions, from which r²SCAN+rVV10 relaxed it, with its middle held. A reconstruction may have been missed.", "The remaining notes are on the crystal's structure and ground state.", "r²SCAN+rVV10 puts Cu's and Ag's filled d levels too high, so such a compound's gap is typically 0.6 to 1.1 eV too narrow, and can close.", "With spin–orbit coupling a gap in r²SCAN+rVV10 is usually too narrow, so it needn't be nearer the real one than the gap without."], "values": {"mean_surface_energy_J_per_m2": 0.39, "ionisation_energy_eV": [5.17, 5.2], "electron_affinity_eV": [4.48, 4.51], "ionisation_energy_hse06_eV": [5.43, 5.46], "electron_affinity_hse06_eV": [4.29, 4.33], "mean_tensile_surface_stress_averaged_over_directions_N_per_m": 0.6, "outer_atoms_move_out_from_slab_middle_A": [{"Te": 0.47}, {"Te": {"least": 0.02, "greatest": 0.51}, "Ag": -0.7, "Ga": -0.61}]}, "structure": {"cell": {"a": 6.398, "c": 12.418}, "sites": [["Ag", "2a", 0, 0, 0], ["Ag", "2c", 0, 0.5, 0.25], ["In", "2b", 0, 0, 0.5], ["Ga", "2d", 0, 0.5, 0.75], ["Te", "8g", 0.2373, 0.2573, 0.8697]], "relaxed_in": "r²SCAN+rVV10", "starting_structure": "a calculated one from the Materials Project", "slab": {"atoms": 40, "thickness_A": 22.6, "surface_cell": {"a": 7.68, "b": 7.68, "gamma": 107.8}}}, "ground_state": {"method": "r²SCAN+rVV10", "program": "dft", "energy_above_hull_meV_per_atom": 2, "magnetic_order": "none"}, "notes_on_the_results": {"notes": ["The values leave out spin–orbit coupling, which takes the crystal's gap from 0.69 to 0.50 eV, and can move both band edges."]}, "run_times": {"this_property": ["The learned potential PET-OMat, first guess at the structure, which DFT may not use (8 atoms): 6 s on 4 vCPUs (AMD EPYC).", "The learned potential PET-OMat, screening and relaxations of candidate slabs, 3 runs (at most 128 atoms): from 43 s (1 face) to 5.3 min (14 faces) on 16 vCPUs, summing to 7.4 min.", "r²SCAN+rVV10 single point, 28 runs: from 19 s (16 atoms, 96 k-points) to 2.9 min (64 atoms, 36 k-points, cell with vacuum) on 16 vCPUs, summing to 30 min.", "r²SCAN+rVV10 single point, 3 runs (8 atoms): from 27 s (128 k-points) to 36 s (150 k-points) on 4 vCPUs (AMD EPYC), summing to 94 s.", "r²SCAN+rVV10 relaxation in a fixed cell, 9 runs (cell with vacuum): from 40 s (24 atoms, 12 k-points, 5 steps) to 3.5 min (48 atoms, 8 k-points, 14 steps) on 16 vCPUs, summing to 15 min.", "r²SCAN+rVV10 single point with band energies, 4 runs (cell with vacuum): from 90 s (32 atoms, 20 k-points, bands at 20 k-points) to 4.7 min (64 atoms, 15 k-points, bands at 17 k-points) on 16 vCPUs (AMD EPYC), summing to 9.9 min.", "r²SCAN+rVV10 single point with band energies (8 atoms, 75 k-points, bands at 1 k-point): 12 s on 4 vCPUs (AMD EPYC).", "HSE06 single point (8 atoms, 75 k-points): 14 s on 16 vCPUs (AMD EPYC).", "HSE06 single point, 4 runs: from 1.9 min (8 atoms, 75 k-points) to 19 min (24 atoms, 9 k-points, cell with vacuum) on 16 vCPUs, summing to 41 min.", "HSE06 single point, 2 runs (48 atoms, cell with vacuum): 30 min (4 k-points) and 43 min (6 k-points) on 32 vCPUs (AMD EPYC).", "r²SCAN+rVV10 relaxation in a fixed cell (64 atoms, 9 k-points, cell with vacuum, 14 steps): 84 min on 16 vCPUs (AMD EPYC).", "r²SCAN+rVV10 single point (64 atoms, 16 k-points, cell with vacuum): 14 min on 16 vCPUs (AMD EPYC).", "r²SCAN+rVV10 single point with band energies (64 atoms, 16 k-points, bands at 14 k-points, cell with vacuum): 40 min on 16 vCPUs (AMD EPYC).", "Together these used 104 vCPU-hours.", "These runs were for 6 cuts of its faces together."]}}